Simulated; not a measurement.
{"material": "amorphous SiO₂/largely crystalline HfO₂ with an oxide layer of 75% Ga and 25% La", "family": "dipole layers between amorphous silica and largely crystalline hafnia", "design": {"dopant": "Ga", "codopant": "La", "share": 25}, "added_cations_1e14_per_cm2": {"Ga": 5.44, "La": 1.81}, "method": "Learned potentials made this structure. NEP89 quenched the two films, and PET-MAD relaxed them, and then, with every mass set to 25 u, melted the middle of the stack at 5000 K, held it at 3200 K for 4.5 ps, cooled it to 1400 K in 9 ps and then to 100 K, and relaxed it. r²SCAN at 500 eV (PAW, Γ point, dipole correction) then relaxed it for up to 12 steps, towards 0.12 eV/Å. Atoms tagged 0 stayed where the potentials put them, and those tagged 2 moved as one body. The undoped stacks' and crystalline oxides' values were calculated beforehand in the DFT code, with the same PAW files. A threshold shift is the vacuum step of a blank, which is the same stack with a layer of HfO₂, less this stack's.", "check_against_measurements": "This method missed its check: for six elements, differences between mean shifts were 0.32 V off, where 0.25 was allowed and predicting no change gives 0.44. That supports a large change's direction, and not its size. The other quantities are unchecked. No measured shift was compared for Ga.", "limits": "There is no silicon channel, gate metal or fixed charge, and the layer was put at the interface by hand. The potentials have no explicit long-range electrostatics. PET-MAD's energies favour large dipoles more than r²SCAN's do, so it probably exaggerates differences between layers. The slab's free faces can set its gap. The melt's height is fixed by an assumed volume for each oxide, which the added thickness mostly repeats.", "note": "This is one small glass. Its step scatters from glass to glass by 0.6 to 1.2 V, depending on the layer, so only the mean of many is a prediction. A state's shares are as the DFT code divides it among the atoms, and another division would give other shares.", "zero_of_the_shifts": "The blank only adds HfO₂ to HfO₂, which should shift nothing, yet its vacuum step lies 0.26 ± 0.05 V from that of the stack with no layer, for an unknown cause. So the zero of these shifts is unsure by about that much, and those from the blank were mostly more negative than the measured ones. This layer's mean shift is negative from the blank and positive from the stack with no layer, so the calculation doesn't show which way it moves a threshold.", "threshold_shift_of_all_cells_V": {"mean": -0.151, "standard_error": 0.07, "cells": 128, "mean_from_the_stack_with_no_layer": 0.114}, "r2SCAN": {"vacuum_step_hafnia_less_silica_eV": -1.15, "slab_gap_eV": 3.776, "highest_filled_state_shares": {"O": 0.93, "Si": 0.0, "Hf": 0.02, "Ga": 0.03, "La": 0.01}, "lowest_empty_state_shares": {"O": 0.56, "Si": 0.02, "Hf": 0.14, "Ga": 0.25, "La": 0.03}, "threshold_shift_V": 0.266, "largest_force_left_eV_per_angstrom": 0.701, "dopants": {"Ga": {"effective_coordination_number": 3.75, "oxygen_bond_angstrom": 1.853, "share_of_its_oxygens_on_Si": 0.11, "share_of_its_oxygens_on_Hf": 0.67}, "La": {"effective_coordination_number": 5.86, "oxygen_bond_angstrom": 2.468, "share_of_its_oxygens_on_Si": 0.08, "share_of_its_oxygens_on_Hf": 0.77}}, "Si_O_Si_bridges": 47, "oxygens_on_one_Si": 2, "O_O_bonds": 0}, "structure_from_the_learned_potentials": {"cell_angstrom": [10.5, 10.5, 29.0], "elements": "O Si O O O O Si O O O Si O O Si O O Si Si Si O O Si O O O Si Si O Si O O O Si O O Si Si O O Si O Si O Si O O O O Si Si O O Si O O Si O O Si O O O O O O O Si O O O Si O O O Hf O O O O O Hf O O Hf O O Hf O O O Hf O O O Hf O O O Hf O Hf O O O O O O O O O O O Hf O O Hf Hf Hf O O Hf O O Hf Hf Hf Hf Hf Hf Hf O O O Hf Hf Hf O O O O O O Hf O O Ga O La Ga O Ga O O Ga O O O Ga La O Ga O O O", "tags": "01001000101100110111010010110011010010011000100000010010000101110110111111221222111211221221211221211122211212222211212222212122211111112111121211111111111111111111", "positions_angstrom": [[7.891, 5.193, 6.452], [9.362, 1.715, 10.512], [6.822, 0.282, 8.182], [1.609, 0.13, 8.132], [1.838, 1.614, 10.414], [0.536, 1.276, 6.011], [8.693, 3.921, 7.116], [8.406, 7.182, 8.153], [3.001, 9.092, 12.127], [0.491, 7.145, 8.046], [8.887, 4.565, 10.25], [7.833, 1.709, 9.99], [2.058, 3.404, 5.502], [9.74, 7.282, 9.092], [9.623, 6.046, 10.232], [7.034, 8.842, 10.007], [4.563, 2.6, 8.391], [1.932, 8.037, 12.819], [3.139, 5.301, 11.569], [7.363, 4.517, 10.842], [5.439, 8.671, 7.885], [9.772, 9.288, 11.491], [3.94, 5.146, 5.363], [1.858, 6.798, 5.773], [2.95, 5.502, 9.974], [4.308, 0.776, 6.062], [6.118, 5.552, 10.949], [0.48, 8.619, 12.346], [6.03, 9.64, 9.036], [7.02, 7.79, 5.979], [6.784, 0.068, 16.374], [3.66, 1.586, 12.378], [7.302, 1.797, 8.448], [9.863, 8.646, 9.979], [4.41, 7.724, 5.618], [0.564, 7.515, 6.449], [6.983, 8.374, 11.565], [9.622, 7.086, 5.821], [4.414, 2.258, 5.313], [3.054, 2.415, 11.15], [9.738, 0.444, 11.478], [1.221, 1.483, 8.935], [6.127, 2.892, 8.488], [3.434, 6.524, 6.099], [4.779, 5.234, 11.862], [3.928, 3.719, 7.436], [5.436, 10.142, 5.705], [4.317, 1.161, 7.654], [8.194, 6.815, 6.573], [3.628, 3.622, 5.847], [8.135, 2.38, 7.164], [2.375, 6.515, 12.336], [0.884, 2.815, 6.431], [3.536, 6.479, 7.709], [10.132, 1.429, 9.126], [1.424, 10.497, 6.51], [8.848, 4.271, 8.677], [2.868, 0.084, 5.774], [5.616, 8.594, 6.268], [9.64, 3.279, 10.989], [0.703, 9.109, 6.192], [5.565, 8.898, 12.185], [2.53, 3.821, 11.854], [4.817, 10.161, 10.05], [10.112, 3.799, 6.343], [4.053, 2.71, 9.914], [4.028, 6.448, 9.226], [1.507, 2.741, 7.948], [5.537, 5.845, 9.446], [8.366, 8.869, 12.222], [4.288, 9.044, 11.15], [4.029, 7.793, 10.14], [10.226, 8.71, 19.61], [5.003, 6.259, 18.176], [10.135, 0.633, 22.157], [8.388, 10.017, 21.87], [6.734, 8.639, 19.813], [6.636, 9.695, 23.682], [8.386, 7.294, 21.678], [8.383, 2.044, 21.671], [6.605, 4.899, 18.31], [0.099, 9.613, 16.385], [2.97, 6.086, 19.842], [4.884, 8.548, 23.259], [10.11, 6.193, 19.988], [8.861, 0.252, 14.906], [1.384, 8.55, 23.263], [1.384, 4.771, 21.873], [6.641, 0.915, 20.018], [4.884, 10.018, 21.868], [8.384, 3.295, 23.257], [3.24, 3.412, 19.796], [8.385, 4.769, 21.871], [6.612, 3.478, 19.8], [8.429, 7.438, 19.462], [3.136, 2.002, 23.626], [3.139, 7.254, 23.635], [6.146, 5.325, 16.031], [6.635, 5.882, 22.162], [3.149, 5.839, 16.431], [6.619, 10.16, 18.39], [2.893, 9.095, 16.649], [4.882, 4.77, 21.872], [6.631, 7.254, 23.63], [6.634, 2.003, 23.625], [4.933, 3.653, 17.734], [6.657, 2.732, 15.1], [4.881, 7.295, 21.675], [8.366, 8.949, 17.824], [4.882, 2.044, 21.671], [10.131, 2.001, 23.63], [1.384, 10.019, 21.87], [3.134, 0.633, 22.156], [1.381, 7.297, 21.68], [8.142, 6.194, 17.83], [8.418, 2.401, 19.582], [8.386, 8.547, 23.261], [7.967, 1.806, 16.132], [3.133, 9.696, 23.683], [1.381, 2.046, 21.673], [4.883, 3.295, 23.257], [10.136, 9.694, 23.686], [10.132, 7.252, 23.639], [1.284, 7.323, 19.545], [10.134, 5.885, 22.165], [1.443, 2.34, 19.498], [1.383, 3.297, 23.259], [6.636, 0.632, 22.155], [3.133, 5.885, 22.164], [10.078, 10.227, 18.368], [5.048, 8.884, 17.988], [3.18, 0.902, 20.043], [9.972, 2.272, 16.089], [3.27, 4.849, 18.132], [4.931, 7.606, 19.613], [4.886, 2.294, 19.589], [6.634, 4.443, 23.684], [6.723, 6.136, 20.023], [10.105, 0.928, 20.043], [10.132, 3.368, 19.421], [3.005, 8.63, 19.559], [10.134, 4.442, 23.687], [3.278, 10.172, 18.285], [3.132, 4.443, 23.686], [1.711, 3.63, 17.864], [3.004, 1.943, 14.031], [1.428, 0.69, 18.172], [10.19, 4.566, 17.152], [8.086, 9.324, 15.823], [9.313, 5.446, 15.32], [7.793, 6.182, 15.742], [7.177, 7.844, 15.34], [8.429, 0.957, 18.113], [1.357, 8.241, 16.138], [7.951, 3.416, 17.63], [1.647, 0.857, 14.355], [3.655, 3.191, 15.092], [0.158, 0.74, 15.291], [4.552, 7.435, 15.969], [0.956, 7.083, 17.565], [5.261, 3.664, 15.71], [4.884, 0.922, 18.096], [6.885, 6.782, 11.66], [1.992, 7.947, 14.43]]}, "structure_after_r2SCAN": {"cell_angstrom": [10.5, 10.5, 29.0], "elements": "O Si O O O O Si O O O Si O O Si O O Si Si Si O O Si O O O Si Si O Si O O O Si O O Si Si O O Si O Si O Si O O O O Si Si O O Si O O Si O O Si O O O O O O O Si O O O Si O O O Hf O O O O O Hf O O Hf O O Hf O O O Hf O O O Hf O O O Hf O Hf O O O O O O O O O O O Hf O O Hf Hf Hf O O Hf O O Hf Hf Hf Hf Hf Hf Hf O O O Hf Hf Hf O O O O O O Hf O O Ga O La Ga O Ga O O Ga O O O Ga La O Ga O O O", "tags": "01001000101100110111010010110011010010011000100000010010000101110110111111221222111211221221211221211122211212222211212222212122211111112111121211111111111111111111", "positions_angstrom": [[7.891, 5.193, 6.452], [9.356, 1.74, 10.513], [6.822, 0.282, 8.182], [1.609, 0.13, 8.132], [1.872, 1.622, 10.4], [0.536, 1.276, 6.011], [8.693, 3.921, 7.116], [8.406, 7.182, 8.153], [2.888, 9.207, 11.87], [0.491, 7.145, 8.046], [8.89, 4.584, 10.25], [7.833, 1.726, 9.986], [2.058, 3.404, 5.502], [9.74, 7.282, 9.092], [9.638, 6.058, 10.227], [6.994, 8.831, 10.024], [4.563, 2.6, 8.391], [1.905, 8.155, 12.664], [3.131, 5.345, 11.604], [7.375, 4.564, 10.858], [5.439, 8.671, 7.885], [9.712, 9.312, 11.44], [3.94, 5.146, 5.363], [1.858, 6.798, 5.773], [2.938, 5.522, 10.007], [4.308, 0.776, 6.062], [6.112, 5.567, 10.989], [0.406, 8.607, 12.264], [6.03, 9.64, 9.036], [7.02, 7.79, 5.979], [6.635, 1.158, 15.844], [3.832, 1.699, 12.324], [7.302, 1.797, 8.448], [9.799, 8.676, 9.931], [4.41, 7.724, 5.618], [0.564, 7.515, 6.449], [6.923, 8.407, 11.589], [9.622, 7.086, 5.821], [4.414, 2.258, 5.313], [3.093, 2.42, 11.115], [9.726, 0.457, 11.455], [1.221, 1.483, 8.935], [6.127, 2.892, 8.488], [3.434, 6.524, 6.099], [4.764, 5.27, 11.905], [3.928, 3.719, 7.436], [5.436, 10.142, 5.705], [4.317, 1.161, 7.654], [8.194, 6.815, 6.573], [3.628, 3.622, 5.847], [8.135, 2.38, 7.164], [2.372, 6.594, 12.339], [0.884, 2.815, 6.431], [3.536, 6.479, 7.709], [10.135, 1.451, 9.131], [1.424, 10.497, 6.51], [8.848, 4.271, 8.677], [2.868, 0.084, 5.774], [5.616, 8.594, 6.268], [9.636, 3.297, 10.993], [0.703, 9.109, 6.192], [5.469, 8.925, 12.158], [2.552, 3.828, 11.897], [4.811, 10.215, 9.993], [10.112, 3.799, 6.343], [4.042, 2.795, 9.884], [4.027, 6.433, 9.224], [1.507, 2.741, 7.948], [5.527, 5.829, 9.481], [8.31, 8.939, 12.206], [4.251, 9.093, 11.043], [4.05, 7.812, 10.076], [10.262, 9.746, 18.863], [4.902, 7.345, 17.649], [10.101, 1.742, 21.605], [8.354, 11.126, 21.318], [6.701, 9.735, 19.282], [6.602, 10.804, 23.13], [8.352, 8.403, 21.126], [8.349, 3.153, 21.119], [6.561, 5.987, 17.754], [0.064, 10.513, 15.865], [2.995, 7.184, 19.377], [4.851, 9.657, 22.707], [10.072, 7.302, 19.455], [8.712, 1.216, 14.395], [1.35, 9.659, 22.711], [1.35, 5.88, 21.321], [6.607, 2.021, 19.48], [4.85, 11.127, 21.316], [8.35, 4.404, 22.705], [3.181, 4.52, 19.223], [8.352, 5.878, 21.319], [6.587, 4.578, 19.265], [8.385, 8.513, 18.906], [3.102, 3.112, 23.074], [3.106, 8.363, 23.083], [6.221, 6.359, 15.594], [6.601, 6.992, 21.61], [3.652, 6.322, 15.592], [6.552, 11.247, 17.876], [2.869, 10.175, 16.063], [4.849, 5.879, 21.32], [6.598, 8.364, 23.078], [6.6, 3.112, 23.073], [4.892, 4.725, 17.283], [6.484, 3.885, 14.645], [4.847, 8.404, 21.123], [8.268, 10.022, 17.253], [4.849, 3.153, 21.119], [10.097, 3.11, 23.078], [1.35, 11.128, 21.318], [3.1, 1.742, 21.604], [1.348, 8.406, 21.128], [8.151, 7.26, 17.291], [8.36, 3.476, 19.025], [8.352, 9.656, 22.709], [7.806, 2.877, 15.573], [3.1, 10.805, 23.131], [1.347, 3.155, 21.121], [4.849, 4.404, 22.705], [10.102, 10.803, 23.134], [10.098, 8.361, 23.087], [1.302, 8.37, 19.038], [10.1, 6.994, 21.613], [1.402, 3.409, 18.935], [1.349, 4.406, 22.707], [6.603, 1.741, 21.603], [3.1, 6.994, 21.612], [10.029, 11.337, 17.758], [4.992, 9.976, 17.466], [3.113, 2.003, 19.478], [9.841, 3.269, 15.462], [3.19, 5.93, 17.573], [4.872, 8.697, 19.067], [4.844, 3.406, 19.043], [6.6, 5.552, 23.132], [6.687, 7.238, 19.452], [10.064, 1.978, 19.477], [10.085, 4.426, 18.853], [2.936, 9.732, 18.982], [10.1, 5.551, 23.135], [3.239, 11.267, 17.705], [3.099, 5.552, 23.134], [1.654, 4.689, 17.293], [2.994, 2.528, 13.752], [1.374, 1.781, 17.568], [10.139, 5.521, 16.517], [7.881, 10.364, 15.327], [9.399, 6.732, 14.773], [7.807, 7.27, 15.247], [6.991, 8.868, 14.859], [8.354, 2.032, 17.546], [1.361, 9.197, 15.718], [7.902, 4.475, 17.078], [1.403, 1.679, 13.692], [3.555, 3.789, 14.797], [-0.008, 1.672, 14.723], [4.546, 8.386, 15.375], [1.391, 7.806, 17.056], [5.019, 4.82, 15.24], [4.84, 2.014, 17.578], [6.837, 6.818, 11.72], [2.117, 8.373, 14.242]]}, "run_times": ["melt and quench of 2 cells with the learned potential PET-MAD, 64 runs (164 atoms): 2,254 to 5,695 s each on 4 vCPUs (AMD EPYC, Intel Xeon).", "r²SCAN relaxation, 128 runs (164 atoms): 129 to 1,368 s each on 16 vCPUs (AMD EPYC, Intel Xeon).", "HSE06 single point, 4 runs (164 atoms): 398 to 776 s each on 16 vCPUs (AMD EPYC)."]}